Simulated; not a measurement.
{"formula": "SrCaGa2Si2", "space_group": "P6_3/mmc", "property": "phonon-limited electrical resistivity", "method": {"name": "Harmonic phonons and their coupling to the electrons by linear response in r²SCAN, without spin–orbit coupling, and then the Boltzmann equation, whose result our own script scales to the converged plasma energy", "program": "dft", "known_error": "In our tests it gave 0.35 to 1.6 times the measured resistivities of 37 compounds, and typically 0.85 times."}, "notes": ["Sr and Ca are ordered here on sites with like surroundings, over which a real sample may mix them at random. The resistivity is the ordered model's. Scattering by disorder is left out, and can far outweigh the phonons', so the disordered alloy's may be many times higher.", "The mesh of phonons stands for a supercell 12 Å wide. The electrons' smearing of 0.4 eV, with which the phonons were calculated, can hide a weak charge-density wave. For the sums over the Fermi surface, the phonons and their coupling were interpolated onto a much denser mesh.", "The resistivity that is given without an axis is the inverse of the conductivity's mean over directions, the mean free path is a mean too, and the plasma energy a root mean square.", "In our tests on 20 superconductors, λ in r²SCAN was typically 1.5 times the value inferred from experiment."], "caution": "Some of these results are doubtful; see the notes after them.", "values": {"resistivity_300K_microohm_cm": 110, "resistivity_by_axis_300K_microohm_cm": {"a": 100, "c": 140}, "resistivity_rise_300K_percent_per_K": 0.35, "resistivity_77K_microohm_cm": 23, "resistivity_of_8nm_wire_along_best_of_three_axes_300K_microohm_cm": 130, "current_weighted_mean_free_path_300K_nm": 2.4, "drude_lifetime_300K_fs": 4.4, "electronic_thermal_conductivity_by_wiedemann_franz_300K_W_per_m_K": 6.4, "plasma_energy_eV": 3.1, "plasma_energy_by_axis_eV": {"a": 3.1, "c": 3.1}, "root_mean_square_fermi_speed_1e6_m_per_s": 0.45, "states_of_both_spins_at_fermi_level_per_eV_per_atom": 0.43, "electron_phonon_coupling_lambda": 1.08, "transport_electron_phonon_coupling": 1.01, "phonon_energy_below_which_half_of_the_transport_coupling_lies_meV": 9.0, "phonon_energy_below_which_half_of_the_resistivity_at_77K_lies_meV": 7.1}, "structure": {"cell": {"a": 4.15, "c": 18.243}, "sites": [["Sr", "2a", 0, 0, 0], ["Ca", "2b", 0, 0, 0.25], ["Ga", "4f", "1/3", "2/3", 0.1468], ["Si", "4f", "1/3", "2/3", 0.6207]], "relaxed_in": "r²SCAN", "starting_structure": "a calculated one from the Open Quantum Materials Database"}, "ground_state": {"method": "r²SCAN", "program": "dft", "energy_above_hull_meV_per_atom": 0, "magnetic_order": "none"}, "notes_on_the_results": {"notes": ["In μΩ cm, the resistivity is 1207 times the transport coupling, λ_tr, over the square of the plasma energy in eV, times 0.97 for how fully 300 K excites the phonons, and times 0.94 for the rest: the current favours the states that scatter least, and the bands change within kT of the Fermi level. The rise with temperature and the value at 77 K are by Ziman's formula, which at 77 K lay 10 to 80% above the full Boltzmann equation in our tests.", "The mean free path is so short that a real crystal's resistivity would begin to saturate, below the value given. The wire is a square one along a, the best of three directions at right angles, whose walls scatter every electron diffusely. Wires in other directions may differ: in our two tests on cubic metals, they gave up to 7% more in NiAl, and about twice as much in ReO₃.", "The mean free path isn't scaled to the converged plasma energy, and its convergence with the mesh for the Fermi surface wasn't checked. With an eighth of the points on the mesh for the Fermi surface, the resistivity comes out within 1%, and the wire's differs by under 1%. The full mesh's density of states is within 3% of the converged one. The phonons' own mesh wasn't refined. The phonons were calculated directly at none of the wavevectors that would double the primitive cell, so an instability there could be missed."]}, "run_times": {"this_property": ["r²SCAN single point, 2 runs (12 atoms): 11 s (72 k-points) and 23 s (432 k-points) on 4 vCPUs (Intel Xeon).", "r²SCAN relaxation (12 atoms, 162 k-points, 2 steps): 10 s on 16 vCPUs (Intel Xeon).", "r²SCAN DFPT electron–phonon coupling with its ground state, Boltzmann resistivity and Eliashberg equations (12 atoms, 243 k-points, 9-point q-mesh, 4,608-point fine k- and q-mesh): 33 min on 60 vCPUs (Intel Xeon).", "Together these used 34 vCPU-hours."]}}